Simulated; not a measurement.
{"formula": "CaMn2Cm2Ti2O12", "space_group": "P1", "property": "orbital make-up of the electronic states", "method": {"name": "r²SCAN+U (U = 1.7 eV on Mn and 1.4 eV on Ti), with Löwdin's projections of the states", "program": "our DFT code", "known_error": "In our tests on eleven compounds of Cr to Ni, VASP's U, which acts on other orbitals than our DFT code's, gave the d states 1 to 9 points more of the valence edge, in one made the lowest empty state another band's, and moved the d states' centre up by up to 0.4 eV and the anion's p down by up to 0.6 in the five where those were compared, while another choice of orbitals often changes a share by 10 to 60% of itself."}, "notes": ["Our DFT code projects the states on free atoms' orbitals, made orthogonal by Löwdin's method, and our own script averages over energy, so counts and shares are approximate.", "A shell's centre is the mean energy of the middle 80% of its filled states, over all its element's atoms, and its marks are the means around their 10% and 90% points. Its count includes its share of the bonds, so a formally empty shell has one too.", "What a shell has below the lowest energy that is counted, as in the 2s bands of N, O and F, is left out, so its count can be short.", "Energies are from the valence-band top, and states are counted down to −12 eV. A shell may have gaps between its marks, so its centre is a mean and needn't be a level. Weight in a distant band can pull a mark far out, and the centre too.", "The U lowers the filled states of the shell that it acts on and raises the empty ones, so these figures depend on its size.", "In reality the 5f states of Cm are much changed by spin–orbit coupling and by correlation, which are left out, so their figures are only a rough guide.", "The shares of the highest filled and the lowest empty state are means over any states that are degenerate with them. Those within 0.3 eV can differ, since a flatter band nearby can outweigh that state.", "The rest of the states lies in shells that aren't named, such as most elements' outer s, or in no orbital, as between the atoms. Most metals' empty p shells aren't projected on, so their neighbours' counts and shares take in part of that weight.", "The empty d shell of Ca is projected on for the shares, and not for the counts.", "The d shells of Ca and Cm are wide enough to take in part of the neighbours' states, so their weight in the filled states can be too high.", "The remaining notes are on the crystal's structure and ground state.", "Nearly all the compounds of Cm from which the hull is built are copies of like elements' compounds, so a missing competing phase is likelier than usual.", "In our tests on oxides, the gap in r²SCAN with a U missed measured ones by 0.5 eV on average, and was about as often too wide as too narrow.", "With spin–orbit coupling a gap in r²SCAN+U is usually too narrow, so it needn't be nearer the real one than the gap without.", "r²SCAN+U can choose the wrong magnetic order, or give one to a crystal that really has none."], "caution": "The crystal's structure or ground state is in some doubt; see the notes after the results.", "values": {"filled_shells": {"Mn 3d": {"electrons_per_atom": 4.8, "centre_eV": -4.34, "lower_mark_eV": -5.7, "upper_mark_eV": -1.4}, "Cm 6d": {"electrons_per_atom": 1.1, "centre_eV": -3.35, "lower_mark_eV": -5.3, "upper_mark_eV": -1.1}, "Cm 5f": {"electrons_per_atom": 7.1, "centre_eV": -0.92, "lower_mark_eV": -2.3, "upper_mark_eV": -0.3}, "Ti 3d": {"electrons_per_atom": 1.9, "centre_eV": -3.71, "lower_mark_eV": -5.3, "upper_mark_eV": -1.6}, "O 2p": {"electrons_per_atom": 4.9, "centre_eV": -2.8, "lower_mark_eV": -5.1, "upper_mark_eV": -0.8}}, "shares_within_0.3_eV_of_the_valence_band_top_percent": {"Cm 5f": 55, "O 2p": 39, "Cm 6d": 2, "Mn 3d": 1, "Ti 3d": 1, "the rest": 1}, "shares_within_0.3_eV_of_the_conduction_band_bottom_percent": {"Mn 3d": 47, "O 2p": 23, "Ti 3d": 20, "Cm 5f": 1, "Cm 6d": 1, "the rest": 8}, "shares_of_the_highest_filled_state_percent": {"Cm 5f": 57, "O 2p": 38, "Cm 6d": 2, "Ti 3d": 1, "Mn 3d": 1, "the rest": 2}, "shares_of_the_lowest_empty_state_percent": {"Mn 3d": 48, "Ti 3d": 23, "O 2p": 19, "Cm 5f": 1, "Cm 6d": 1, "the rest": 8}}, "structure": {"cell": {"a": 5.325, "b": 5.368, "c": 7.58, "alpha": 89.77, "beta": 90.01, "gamma": 89.64}, "sites": [["Ca", "1a", 0.0019, 0.0051, 0.0003], ["Mn", "1a", 0.0069, 0.5371, 0.2503], ["Mn", "1a", 0.5061, 0.0323, 0.7514], ["Cm", "1a", 0.0166, 0.0755, 0.5], ["Cm", "1a", 0.5139, 0.4977, 0.0003], ["Ti", "1a", 0.0082, 0.5434, 0.735], ["Ti", "1a", 0.5067, 0.0239, 0.2638], ["O", "1a", 0.077, 0.5446, 0.0054], ["O", "1a", 0.2065, 0.8252, 0.2766], ["O", "1a", 0.2145, 0.8328, 0.7251], ["O", "1a", 0.2733, 0.3112, 0.282], ["O", "1a", 0.2783, 0.307, 0.7197], ["O", "1a", 0.4388, 0.0508, 0.9961], ["O", "1a", 0.576, 0.0209, 0.5051], ["O", "1a", 0.7238, 0.7633, 0.7984], ["O", "1a", 0.7304, 0.7566, 0.2033], ["O", "1a", 0.7794, 0.2513, 0.7888], ["O", "1a", 0.7895, 0.2579, 0.213], ["O", "1a", 0.9417, 0.5292, 0.4957]], "relaxed_in": "r²SCAN+U (U = 1.7 eV on Mn and 1.4 eV on Ti)", "starting_structure": "a guess, made by putting other elements into another crystal's structure, with its cell estimated from like compounds, by learned potentials and a fit to DFT's volumes"}, "ground_state": {"method": "r²SCAN+U", "program": "our DFT code", "energy_above_hull_meV_per_atom": 60, "magnetic_order": "antiferromagnetic"}, "notes_on_the_results": {"notes": ["The remaining notes are on the crystal's structure and ground state.", "The ground state's band edges weren't searched for again with spin–orbit coupling, so its gap with that may be too wide."]}, "run_times": {"this_property": ["Our DFT code, r²SCAN+U single point with density of states, 2 runs (38 atoms, 60 k-points, 528-point k-mesh for the density of states, spin-polarised): 17 to 19 min each on 16 vCPUs (Intel Xeon).", "Of these, the runs added for the analysis of the shells (methods run: r²SCAN+U) used 5.1 vCPU-hours.", "Of these, the runs added for the analysis of the band edges (methods run: r²SCAN+U) used 4.5 vCPU-hours.", "A calculation may also rest on runs that weren't added for it."]}}